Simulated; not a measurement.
{"formula": "Rb3InV2O8", "space_group": "P-3m1", "property": "refractive index and optical absorption", "method": {"name": "r²SCAN by independent particles, moved to HSE06's gap, without excitons, local fields, phonons or spin–orbit coupling", "program": "dft", "known_error": "In our tests on 54 crystals with direct gaps over 1.2 eV, it missed the refractive index measured below the gap by 3% on average, while Abbe numbers were about a quarter too high, and absorption near the edge was often only half the measured."}, "notes": ["The onsets share the error of HSE06's gap. In our tests on 35 oxides of early transition metals to which it gave over 4 eV, HSE06's gap was always wider than the measured one, mostly an edge of absorption, by 1.0 eV on average.", "The remaining notes are on the crystal's structure and ground state.", "In a chromate or an alkali metal's vanadate, the gap in r²SCAN can be too wide, as four were by 15 to 23% in our tests."], "structure": {"cell": {"a": 5.881, "c": 7.79}, "sites": [["Rb", "1a", 0, 0, 0], ["Rb", "2d", "1/3", "2/3", 0.2986], ["In", "1b", 0, 0, 0.5], ["V", "2d", "1/3", "2/3", 0.7353], ["O", "2d", "1/3", "2/3", 0.9468], ["O", "6i", 0.1725, 0.8275, 0.6622]], "relaxed_in": "r²SCAN", "starting_structure": "a calculated one, made by putting other elements into a structure from the Materials Project or the Crystallography Open Database and relaxing it with the learned potential PET-OMat"}, "values": {"refractive_index_at_long_wavelengths": 1.84, "electronic_permittivity": 3.38, "refractive_index_at_589_nm": 1.88, "refractive_index_at_589_nm_by_polarisation": {"across c": 1.86, "along c": 1.91}, "birefringence_at_long_wavelengths": 0.049, "birefringence_at_589_nm": 0.052, "abbe_number": 31, "onset_of_direct_absorption_at_1_per_μm_eV": 5.21, "onset_above_band_gap_eV": 0.13, "onset_of_direct_absorption_at_10_per_μm_eV": 5.33, "direct_absorption_at_589_nm_per_μm": 0, "efficiency_of_an_ideal_solar_cell_0.5_μm_thick_by_direct_absorption_percent": 0.0}, "ground_state": {"method": "r²SCAN", "program": "dft", "energy_above_hull_meV_per_atom": 0, "magnetic_order": "none"}, "notes_on_the_results": {"notes": ["Every transition is moved up by 1.17 eV, which makes the least direct gap 5.08 eV, as in HSE06. That is also its band gap.", "The transition across r²SCAN's least direct gap, at M, is forbidden or nearly so: its Kane energy 2|p|²/m is under 0.01 eV. The first transition at that point whose mean Kane energy is 1 eV or more lies 1.90 eV higher.", "The polarisations' onsets lie close together: their spread, from where one reaches 1 per μm to where all do, is 0.06 eV.", "Up to 12 eV, the mean ε₂, smoothed by 0.1 eV, has 6 peaks, of which the lowest in energy and the most prominent are 3.4 at 6.1 eV, 4.8 at 7.5 eV, 4.3 at 8.6 eV and 4.7 at 9.3 eV."]}, "run_times": {"this_property": ["HSE06 single point with band energies (14 atoms, 36 k-points, bands at 3 k-points): 15 s on 16 vCPUs (AMD EPYC).", "r²SCAN single point with independent-particle optics (14 atoms, 100 k-points, 115 bands, k·p interpolation between the k-points): 43 s on 4 vCPUs (AMD EPYC).", "r²SCAN single point with independent-particle optics (14 atoms, 100 k-points, 1 k-point for the optics, 37 empty bands): 15 s on 4 vCPUs (AMD EPYC).", "Together these used 7.9 vCPU-minutes."]}}